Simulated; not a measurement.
{"formula": "Zn2Fe3VO8", "space_group": "C2/m", "property": "electric field gradients and quadrupole couplings", "method": {"name": "r²SCAN+U (U = 2.5 eV on Fe and 1 eV on V)", "program": "dft", "known_error": "In our tests on 74 crystals, none a known magnet or with a U, 83 quadrupole couplings lay typically 10% from the measured ones, but small ones can be far off, and in four salts with nearly degenerate d orbitals Fe's Mössbauer splittings were mostly 1.6 to 3 times too large."}, "notes": ["The gradients are for atoms at rest. Vzz is the tensor's principal value of largest size. A coupling is the size of eQVzz/h, for the isotope's tabulated quadrupole moment Q (Stone, IAEA, INDC(NDS)-0833, 2021). A site's number counts its element's sites in the structure's order.", "The remaining notes are on the crystal's structure and ground state.", "In our tests on oxides, the gap in r²SCAN with a U missed measured ones by 0.5 eV on average, and was about as often too wide as too narrow.", "r²SCAN+U can choose the wrong magnetic order, or give one to a crystal that really has none.", "With a U, an order of the d orbitals can distort a crystal far more than it really does."], "caution": "The crystal's structure or ground state is in some doubt; see the notes after the results.", "values": {"sites": {"Zn": {"Vzz_1e21_V_per_m2": -0.73, "asymmetry": 0.02, "isotope": "67Zn", "quadrupole_coupling_size_MHz": 2.14, "highest_NQR_line_MHz": 0.643}, "Fe1": {"Vzz_1e21_V_per_m2": -1.61, "asymmetry": 0.65}, "Fe2": {"Vzz_1e21_V_per_m2": 1.78, "asymmetry": 0.51}, "V": {"Vzz_1e21_V_per_m2": -7.83, "asymmetry": 0.18, "Vzz_axis": "at 72° to its shortest bond (to O)", "isotope": "51V", "quadrupole_coupling_size_MHz": 9.85, "highest_NQR_line_MHz": 2.1}, "O1": {"Vzz_1e21_V_per_m2": 2.75, "asymmetry": 0.12, "isotope": "17O", "quadrupole_coupling_size_MHz": 1.7, "highest_NQR_line_MHz": 0.508}, "O2": {"Vzz_1e21_V_per_m2": 3.0, "asymmetry": 0.03, "isotope": "17O", "quadrupole_coupling_size_MHz": 1.86, "highest_NQR_line_MHz": 0.557}, "O3": {"Vzz_1e21_V_per_m2": 2.45, "asymmetry": 0.44, "isotope": "17O", "quadrupole_coupling_size_MHz": 1.52, "highest_NQR_line_MHz": 0.44}}}, "structure": {"cell": {"a": 10.323, "b": 5.95, "c": 5.955, "beta": 124.81}, "sites": [["Zn", "4i", 0.3736, 0, 0.1227], ["Fe", "2a", 0, 0, 0], ["Fe", "4f", 0.25, 0.25, 0.5], ["V", "2c", 0, 0, 0.5], ["O", "4i", 0.238, 0, 0.2571], ["O", "4i", 0.2421, 0, 0.7215], ["O", "8j", 0.0087, 0.2288, 0.2628]], "relaxed_in": "r²SCAN+U (U = 2.5 eV on Fe and 1 eV on V)", "starting_structure": "a guess, made by putting other elements into another crystal's structure, and relaxing or resizing it with learned potentials"}, "ground_state": {"method": "r²SCAN+U", "program": "dft", "energy_above_hull_meV_per_atom": 0, "magnetic_order": "antiferromagnetic", "kind_of_order_is_decided_in_this_method": false}, "notes_on_the_results": {"notes": ["By Löwdin's projections, V's d orbitals hold 3.27 electrons, and dxy + dx²−y² − (dxz + dyz)/2 − dz² is −0.59, with z along the axis of Vzz. These counts move charge from anions to cations, so they compare only between sites with like neighbours, and to about 0.03 electron. A positive imbalance makes Vzz more positive, but uneven p orbitals, which aren't counted, often outweigh it.", "The gradients are those of the magnetic state, whose order, uneven filling of the orbitals or slight distortion can give a site a gradient or an asymmetry that the structure's symmetry forbids. Where it makes a site's atoms differ, the largest is given. Vzz runs from −0.73 to −0.57 at Zn, from +2.40 to +2.75 at O1 and from +2.32 to +2.45 at O3. An NQR line leaves out the hyperfine field of that order, which would split it.", "The remaining notes are on the crystal's structure and ground state.", "The crystal's structure is within 0.1 Å of space group R-3m.", "The crystal's relaxation began in space group R-3m with 14 atoms in the primitive cell, and didn't keep that symmetry.", "The magnetic order is undecided, since the lowest states are too close to rank with confidence.", "The gap depends on the order: in r²SCAN+U and on the same k-points, another state, with a net moment of 13.0 μB per formula unit, has a gap that is 0.40 eV narrower.", "The electrons with a U may settle in several states, and this is the lowest that a search found in this cell."]}, "run_times": {"this_property": ["r²SCAN+U single point with electric field gradients (28 atoms, 147 k-points, spin-polarised): 99 s on 16 vCPUs (AMD EPYC).", "r²SCAN+U single point (28 atoms, 147 k-points, spin-polarised): 2.0 min on 16 vCPUs (AMD EPYC).", "Together these used 59 vCPU-minutes."]}}